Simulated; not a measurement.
{"subject": "Diffusion of one W adatom on Si(111), with one Cl on each top Si atom", "series": ["Adatoms on Si(111), with one Cl on each top Si atom, in which the adatom changes"], "substrate": "The cell has Cl₉H₉Si₅₄ and one adatom, in 11.53 × 11.53 Å at 120°, and is 26.1 Å high. The slab was cut from the bulk crystal, with 3 bilayers and an H-capped back. The lowest bilayer and its H are held. Its lattice constants are r²SCAN+rVV10's. The clean slab was relaxed in each semilocal method, also from one random shake, which found nothing lower by over 0.02 eV.", "method": {"r²SCAN+rVV10": "Plane-wave PAW in the DFT code, with a cutoff of 510 eV (the middle of a smooth one), 2 × 2 k-points centred on Γ, Gaussian smearing of 0.01 eV extrapolated to zero, and a dipole correction. Spin is collinear, with a free moment. Each site and saddle is converged to 0.03 eV/Å on DFT's own forces, and each saddle's DFT curvature along its path is negative or nearly zero, unless a doubt says otherwise. Forces had an SCF tolerance of 1e-6 eV an atom, which is looser than the default. Each energy had the default, and the program's search for lower electronic states.", "rev-vdW-DF2": "Converged in the same way in the same cell, with a cutoff of 510 eV. Its points began at r²SCAN+rVV10's, and it had no search of its own for other sites or paths.", "PBEsol": "Converged in the same way in the same cell, with a cutoff of 510 eV. r²SCAN+rVV10's points didn't give its barriers, so it had a search of its own, from those paths.", "HSE06+D3(BJ)": "Single points on r²SCAN+rVV10's structures, at 510 eV, with the search for lower electronic states. D3 has its published weights, under which its coefficients can jump along a path, so the barriers are HSE06's without it. Only each route's highest saddle was repeated.", "search": "The learned potential PET-MAD-S v1.6.0 and then PET-OMat-S v1.0.0, corrected to this case's 27 r²SCAN+rVV10 points, proposed the structures. From 8 unlike places it found 2 sites and traced 2 paths between sites. Exchange with the surface's atoms isn't covered. Every energy here is DFT's, but which sites a saddle joins, and the stability of each point in other directions, rest on that corrected potential. Routes that stop at a minimum beneath the surface weren't sought.", "left_out": "The energies have no zero-point or thermal part, and no spin–orbit coupling. The cell is neutral, and the surface has no defects but those named."}, "known_errors": ["Against 87 measured barriers on flat faces, mostly of metals, r²SCAN+rVV10's median error is 26% (0.08 eV), more often too high than too low, which misses our mark of 20%. Between cases that share an adatom or a substrate and differ by over 0.1 eV, it has the right order in 169 of 186 pairs, with a mean error of 47% of the mean difference. The measurements have errors too, and those of different laboratories sometimes differ severalfold. Only 9 of them aren't on metals (Ge(001), Si(001), TiO2(110), graphene), and there the median error is 31% (0.09 eV), or 26% in PBEsol.", "Against 26 measured adsorption energies of metal atoms, nearly all on metals, r²SCAN+rVV10's median error is 26% (0.53 eV; always guessing the measured median gives 15%), and it binds too strongly in 21. That misses our mark of 10%.", "A harder search from other starts, begun on another potential, was made for 19 random cases of this sort (4 slower ones, on the less symmetric faces above all, had not ended, and may do worse). It changed 1 of 18 barriers by over 0.03 eV (+0.12 eV), and 3 more had a value in only one of the searches. Rearranged structures are only met by chance, and it met one over 0.1 eV below the usual search's lowest in 4 of those cases. In one its lowest site was 0.1 eV (3%) lower.", "Thicker or wider slabs of this sort weren't tried with an adatom."], "meanings": "An adsorption energy is from the clean slab and the free atom, and is negative where the atom binds. A barrier for hopping is the highest saddle on the lowest route that was found from the adatom's lowest site to a copy of it, less that site's energy. A structure counts as rearranged, and not as a site, if an atom of the slab has left its place, or if the adatom lies over 2 Å below where it would touch the slab from above (by covalent radii). The capping Cl isn't counted in that height, so a site may lie between the caps or under them. At a site no such Cl has come off the slab.", "doubts": ["Some of these results are doubtful; see the notes after them."], "energies_eV": {"barrier for hopping, in the easiest direction": {"r²SCAN+rVV10": 1.987, "rev-vdW-DF2": 1.977, "PBEsol": 1.963, "HSE06": 1.951}, "adsorption energy": {"r²SCAN+rVV10": -4.232, "rev-vdW-DF2": -4.674, "PBEsol": -5.518, "HSE06+D3(BJ)": -4.223}}, "agreement_between_methods": ["The barrier for hopping spans 0.036 eV among these 4 methods, or 2% of their mean size.", "The adsorption energy spans 1.295 eV among these 4 methods, or 28% of their mean size.", "They agree on the sign of each energy that more than one of them gives."], "rates_per_second": {"about": "At 25, 100, 250 and 400 °C, for crossing one copy of that saddle from the site that its barrier counts from, by transition-state theory with no tunnelling or recrossing. Every method takes r²SCAN+rVV10's prefactors, which treat the adatom alone, on a held slab, as a quantum harmonic oscillator. The prefactors haven't been checked against measurements, and an error of 0.1 eV in a barrier changes a rate 49-fold at 25 °C and 5.6-fold at 400 °C.", "hopping, in the easiest direction": {"prefactor": "5.3e12, 5.3e12, 5.2e12, 5.2e12 (from vibrations of 4.8, 4.8 and 5.6 THz at the site, and 4.8 and 5.2 THz across the saddle)", "r²SCAN+rVV10": "1.4e-21, 7.7e-15, 3.8e-7, 6.9e-3", "rev-vdW-DF2": "2.0e-21, 1.0e-14, 4.7e-7, 8.2e-3", "PBEsol": "3.5e-21, 1.6e-14, 6.4e-7, 1.0e-2", "HSE06": "5.6e-21, 2.3e-14, 8.4e-7, 1.3e-2", "fastest_over_slowest": "4.1, 3.1, 2.2, 1.9"}}, "routes_in_r²SCAN+rVV10": {"barrier for hopping, in the easiest direction": "Routes of this height span the whole plane. On the corrected potential one of them has 2 moves, of 2.2 and 2.2 Å, and advances by (-1.9, -3.3) Å."}, "sites_and_saddles_in_r²SCAN+rVV10": {"lowest site": {"nearest_neighbours_A": "3 Si at 2.38, 3 Cl at 2.59, 3 Si at 2.70", "height_over_the_clean_slab's_outermost_atom_A": -1.37, "most_displaced_atom_of_the_slab": "Cl, by 0.13 Å", "adatom's_Bader_charge_e": 0.32, "adatom's_Hirshfeld_moment_muB": 0.0, "highest_filled_and_lowest_empty_level_at_the_sampled_k_points_from_the_vacuum_eV": {"r²SCAN+rVV10": [-5.13, -4.58], "HSE06+D3(BJ)": [-5.36, -4.48]}, "atoms_around_the_adatom_A": "W 0.00 0.00 0.00; Si 1.96 1.13 -0.74; Si 0.00 -2.27 -0.74; Si -1.96 1.13 -0.74; Cl -1.85 1.07 1.46; Cl 0.00 -2.14 1.46; Cl 1.86 1.07 1.46; Si 1.94 -1.12 -1.50; Si 0.00 2.24 -1.50; Si -1.94 -1.12 -1.50"}, "saddle of the hop": {"energy_over_the_lowest_site_eV": 1.987, "nearest_neighbours_A": "1 Si at 2.30, 2 Si at 2.38, 2 Cl at 2.63", "height_over_the_clean_slab's_outermost_atom_A": -1.12, "most_displaced_atom_of_the_slab": "Cl, by 0.50 Å", "adatom's_Hirshfeld_moment_muB": 1.81, "cell's_moment_muB": 2.0, "highest_filled_and_lowest_empty_level_at_the_sampled_k_points_from_the_vacuum_eV": {"HSE06+D3(BJ)": [-4.66, -4.45]}, "adatom's_rough_share_of_the_motion_along_the_path": 0.86, "atoms_around_the_adatom_A": "W 0.00 0.00 0.00; Si -1.22 -0.71 -1.82; Si -1.20 1.88 -0.83; Si 1.03 -1.98 -0.83; Cl -1.05 1.98 1.37; Cl 1.19 -1.90 1.37; Si 2.61 1.50 -0.92; Cl 2.67 1.54 1.17; Si 0.77 2.74 -1.70; Si 2.76 -0.70 -1.70; Cl -2.91 -1.68 1.07; Si -3.07 -1.77 -1.00"}, "other site 1": {"energy_over_the_lowest_site_eV": 1.012, "nearest_neighbours_A": "1 Si at 2.20, 3 Si at 2.37", "height_over_the_clean_slab's_outermost_atom_A": -1.15, "most_displaced_atom_of_the_slab": "Si, by 0.53 Å", "adatom's_Hirshfeld_moment_muB": 0.0, "highest_filled_and_lowest_empty_level_at_the_sampled_k_points_from_the_vacuum_eV": {"r²SCAN+rVV10": [-5.27, -4.75]}, "atoms_around_the_adatom_A": "W 0.00 0.00 0.00; Si 0.01 0.02 -2.20; Si -1.94 -1.12 -0.75; Si 1.95 -1.13 -0.75; Si 0.00 2.25 -0.75; Cl 0.00 2.25 1.45; Cl 1.94 -1.13 1.45; Cl -1.95 -1.13 1.45; Si -3.83 -0.02 -1.61; Si 3.83 -0.02 -1.61; Si 1.90 3.33 -1.61; Si -1.93 -3.31 -1.61; Si -1.90 3.33 -1.61; Si 1.93 -3.32 -1.61"}}, "in_the_other_searches": {"PBEsol": {"lowest site": {"nearest_neighbours_A": "3 Si at 2.39, 3 Cl at 2.56, 3 Si at 2.69", "size_of_the_adatom's_moment_muB": 0.0}, "saddle of the easiest hop": {"nearest_neighbours_A": "1 Si at 2.27, 1 Si at 2.30, 1 Si at 2.39, 1 Cl at 2.53, 1 Cl at 2.61", "size_of_the_adatom's_moment_muB": 0.37}}}, "clean_surface": {"band_edges_on_a_Γ_centred_3x3_mesh_from_the_vacuum_eV": {"r²SCAN+rVV10": [-5.93, -4.74], "HSE06+D3(BJ)": [-6.26, -4.64]}, "the_same_at_the_k_points_of_the_adatom's_runs,_which_can_miss_the_edges": {"r²SCAN+rVV10": [-5.93, -4.74], "HSE06+D3(BJ)": [-6.26, -4.64]}}, "free_atom": {"moment_muB": {"r²SCAN+rVV10": 6.0, "rev-vdW-DF2": 6.0, "PBEsol": 6.0, "HSE06+D3(BJ)": 6.0}, "note": "Each is that method's lowest state, while the real atom has 4 unpaired electrons (by ASE's table)."}, "notes_on_the_results": {"doubts": ["PBEsol converged on a lower saddle than the one given, which the search's last paths don't include, so it may have missed a lower route.", "In r²SCAN+rVV10 the saddle of the hop has partly filled or nearly touching levels, so the energy and moment there may depend on the cell and the k-mesh, and no polaron was sought.", "In r²SCAN+rVV10, rev-vdW-DF2 and HSE06+D3(BJ) the spin differs between a site and its saddle. The barrier assumes that it changes freely, and a crossing of the two states elsewhere on the path could lie higher."]}, "run_times": ["r²SCAN+rVV10 relaxation of a clean slab (72 atoms): 63 s on 16 vCPUs (AMD EPYC).", "search for sites and paths on the learned potential PET-MAD-S v1.6.0 (73 atoms): 142 s on 8 vCPUs (Intel Xeon).", "r²SCAN+rVV10 single points that steer the search in the DFT code, 6 runs (73 atoms): 60 to 318 s each on 16 vCPUs (AMD EPYC, AMD EPYC 9755, Intel Xeon, Intel Xeon 6975P-C).", "search for sites and paths on the learned potential PET-OMat-S v1.0.0, corrected to the DFT points so far, 7 runs (73 atoms): 87 to 836 s each on 8 vCPUs (AMD EPYC, Intel Xeon).", "r²SCAN+rVV10 points that settle a minimum, and its search for lower states, in the DFT code, 3 runs (73 atoms): 297 to 339 s each on 16 vCPUs (AMD EPYC, AMD EPYC 9755, Intel Xeon).", "r²SCAN+rVV10 points that settle a saddle, and its search for lower states, in the DFT code (73 atoms): 445 s on 16 vCPUs (AMD EPYC).", "r²SCAN+rVV10 single point of a clean slab, with the search for lower states, in the DFT code (72 atoms): 93 s on 16 vCPUs (AMD EPYC).", "r²SCAN+rVV10 states of a free atom in the DFT code (1 atoms): 32 s on 8 vCPUs (AMD EPYC).", "r²SCAN+rVV10 single point of a clean slab, for its band edges, in the DFT code (72 atoms): 9 s on one H200.", "r²SCAN+rVV10 single points for the adatom's vibrations in the DFT code, 2 runs (73 atoms): 191 to 195 s each on 16 vCPUs (Intel Xeon).", "rev-vdW-DF2 relaxation of a clean slab, 2 runs (72 atoms): 29 to 135 s each on 16 vCPUs (AMD EPYC).", "rev-vdW-DF2 single point of a clean slab, with the search for lower states, in the DFT code (72 atoms): 70 s on 16 vCPUs (AMD EPYC).", "rev-vdW-DF2 states of a free atom in the DFT code (1 atoms): 27 s on 8 vCPUs (AMD EPYC).", "rev-vdW-DF2 points that settle a minimum, and its search for lower states, in the DFT code (73 atoms): 158 s on 16 vCPUs (Intel Xeon 6975P-C).", "rev-vdW-DF2 points that settle a saddle, and its search for lower states, in the DFT code (73 atoms): 416 s on 16 vCPUs (Intel Xeon).", "PBEsol relaxation of a clean slab, 2 runs (72 atoms): 15 to 85 s each on 16 vCPUs (AMD EPYC).", "PBEsol single point of a clean slab, with the search for lower states, in the DFT code (72 atoms): 77 s on 16 vCPUs (AMD EPYC).", "PBEsol states of a free atom in the DFT code (1 atoms): 14 s on 8 vCPUs (AMD EPYC).", "PBEsol points that settle a minimum, and its search for lower states, in the DFT code, 4 runs (73 atoms): 99 to 491 s each on 16 vCPUs (AMD EPYC, AMD EPYC 9755, Intel Xeon 6975P-C).", "PBEsol points that settle a saddle, and its search for lower states, in the DFT code, 3 runs (73 atoms): 312 to 1,196 s each on 16 vCPUs (AMD EPYC 9755, Intel Xeon, Intel Xeon 6975P-C).", "PBEsol single points that steer the search in the DFT code, 3 runs (73 atoms): 57 to 257 s each on 16 vCPUs (AMD EPYC, AMD EPYC 9755, Intel Xeon).", "HSE06+D3(BJ) single point of a clean slab, with the search for lower states, in the DFT code (72 atoms): 25 s on one H200.", "HSE06+D3(BJ) states of a free atom in the DFT code (1 atoms): 36 s on 8 vCPUs (AMD EPYC).", "HSE06+D3(BJ) single point of a clean slab, for its band edges, in the DFT code (72 atoms): 11 s on one H200.", "HSE06+D3(BJ) single points, with the search for lower states, in the DFT code (73 atoms): 60 s on one H100."]}